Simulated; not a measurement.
{"formula": "Sc5TiZn4", "space_group": "P4/mmm", "property": "orbital make-up of the electronic states", "method": {"name": "r²SCAN, with Löwdin's projections of the states", "program": "our DFT code", "known_error": "In our tests on 61 crystals, our DFT code and VASP agreed within 0.05 eV on a centre and 1 point on a share nine times in ten, but another choice of orbitals often changes a share by 10 to 60% of itself, and typically moves a centre by 0.1 eV, or by 0.3 for an early metal's d and 0.7 for a metal's p."}, "notes": ["Our DFT code projects the states on free atoms' orbitals, made orthogonal by Löwdin's method, and our own script averages over energy, so counts and shares are approximate.", "A shell's centre is the mean energy of the middle 80% of its filled states, over all its element's atoms, and its marks are the means around their 10% and 90% points. Its count includes its share of the bonds, so a formally empty shell has one too.", "In our tests against measurement (in arXiv:1505.05245 and arXiv:2007.11150), r²SCAN put the d states of Zn and Cd 1.6 to 3.2 eV too high.", "Energies are from the Fermi level, and states are counted down to −17 eV. A shell may have gaps between its marks, so its centre is a mean and needn't be a level. Weight in a distant band can pull a mark far out, and the centre too.", "Densities of states are of both spins, and are converged to about 5%, except beside narrow peaks and in dips. Those at the Fermi level are averaged over about 0.1 eV, so beside a steep edge they take in its tail.", "The rest of the states lies in shells that aren't named, such as most elements' outer s, or in no orbital, as between the atoms. Most metals' empty p shells aren't projected on, so their neighbours' counts and shares take in part of that weight.", "The d shell of Sc is wide enough to take in part of the neighbours' states, so its weight in the filled states and at the Fermi level can be too high.", "The remaining notes are on the crystal's structure and ground state.", "r²SCAN can give a metal moments that are too large, or that the real one lacks, and can choose the wrong order."], "structure": {"cell": {"a": 3.293, "c": 17.582}, "sites": [["Sc", "1a", 0, 0, 0], ["Sc", "2g", 0, 0, 0.1918], ["Sc", "2g", 0, 0, 0.3869], ["Ti", "1d", 0.5, 0.5, 0.5], ["Zn", "2h", 0.5, 0.5, 0.0956], ["Zn", "2h", 0.5, 0.5, 0.29]], "relaxed_in": "r²SCAN", "starting_structure": "a calculated one from the Alexandria database"}, "values": {"filled_shells": {"Sc 3d": {"electrons_per_atom": 2.1, "centre_eV": -1.42, "lower_mark_eV": -4.3, "upper_mark_eV": -0.2}, "Ti 3d": {"electrons_per_atom": 2.9, "centre_eV": -0.82, "lower_mark_eV": -1.8, "upper_mark_eV": -0.3}, "Zn 3d": {"electrons_per_atom": 9.9, "centre_eV": -7.23, "lower_mark_eV": -7.4, "upper_mark_eV": -7.1}}, "states_at_the_fermi_level_per_eV_per_atom": 0.69, "mean_states_per_eV_per_atom_in_ranges_from_the_fermi_level": {"−1.5 to 0 eV": 0.84, "−0.3 to 0 eV": 0.71, "0 to 0.3 eV": 0.87, "0 to 1.5 eV": 0.83}, "shares_at_the_fermi_level_percent": {"Sc 3d": 71, "Ti 3d": 8, "Zn 3d": 1, "the rest": 20}, "states_at_the_fermi_level_per_eV_per_atom_of_its_element": {"Sc 3d": 0.98, "Ti 3d": 0.58, "Zn 3d": 0.018}}, "ground_state": {"method": "r²SCAN", "program": "our DFT code", "energy_above_hull_meV_per_atom": 32, "magnetic_order": "antiferromagnetic"}, "notes_on_the_results": {"notes": ["Within 1.5 eV of the Fermi level the density of states, per eV and atom and averaged over about 0.1 eV, is highest (1.20) at −0.70 eV. It stays above half of that from −1.73 to +0.62 eV, which reaches beyond those 1.5 eV. Within 1.5 eV of the Fermi level it is lowest (0.56) at +0.70 eV."]}, "run_times": {"this_property": ["Our DFT code, r²SCAN single point with density of states (20 atoms, 8×8×8 k-mesh, 14×14×14 k-mesh for the density of states, spin-polarised): 2.4 min on 16 vCPUs (AMD EPYC)."]}}